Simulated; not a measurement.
{"formula": "SnP2N4", "space_group": "Cmm2", "property": "orbital make-up of the electronic states", "method": {"name": "r²SCAN, with Löwdin's projections of the states", "program": "our DFT code", "known_error": "In our tests on 61 crystals, our DFT code and VASP agreed within 0.05 eV on a centre and 1 point on a share nine times in ten, but another choice of orbitals often changes a share by 10 to 60% of itself, and typically moves a centre by 0.1 eV, or by 0.3 for an early metal's d and 0.7 for a metal's p."}, "notes": ["Our DFT code projects the states on free atoms' orbitals, made orthogonal by Löwdin's method, and our own script averages over energy, so counts and shares are approximate.", "A shell's centre is the mean energy of the middle 80% of its filled states, over all its element's atoms, and its marks are the means around their 10% and 90% points. Its count includes its share of the bonds, so a formally empty shell has one too.", "Energies are from the valence-band top, and states are counted down to −12 eV, or −17 for Sn 5s. A shell may have gaps between its marks, so its centre is a mean and needn't be a level. Weight in a distant band can pull a mark far out, and the centre too.", "The shares of the highest filled and the lowest empty state are means over any states that are degenerate with them. Those within 0.3 eV can differ, since a flatter band nearby can outweigh that state.", "The rest of the states lies in shells that aren't named, such as most elements' outer s, or in no orbital, as between the atoms.", "These states are calculated without spin–orbit coupling, which would split Sn 5p.", "The remaining notes are on the crystal's structure and ground state.", "The gap in r²SCAN is typically 20 to 30% too narrow, by our tests."], "caution": "Some of these results are doubtful; see the notes after them.", "values": {"filled_shells": {"Sn 5s": {"electrons_per_atom": 1.7, "centre_eV": -4.46, "lower_mark_eV": -8.6, "upper_mark_eV": -0.2}, "Sn 5p": {"electrons_per_atom": 1.3, "centre_eV": -3.23, "lower_mark_eV": -6.4, "upper_mark_eV": -0.4}, "P 3p": {"electrons_per_atom": 1.4, "centre_eV": -7.24, "lower_mark_eV": -10.3, "upper_mark_eV": -3.1}, "N 2p": {"electrons_per_atom": 4.3, "centre_eV": -4.07, "lower_mark_eV": -8.9, "upper_mark_eV": -1.1}}, "shares_within_0.3_eV_of_the_valence_band_top_percent": {"N 2p": 43, "Sn 5s": 32, "Sn 5p": 16, "P 3p": 2, "the rest": 7}, "shares_within_0.3_eV_of_the_conduction_band_bottom_percent": {"Sn 5p": 57, "N 2p": 11, "Sn 5s": 8, "P 3p": 7, "the rest": 16}, "shares_of_the_highest_filled_state_percent": {"N 2p": 43, "Sn 5s": 32, "Sn 5p": 17, "P 3p": 1, "the rest": 7}, "shares_of_the_lowest_empty_state_percent": {"Sn 5p": 64, "N 2p": 8, "Sn 5s": 7, "P 3p": 7, "the rest": 14}}, "structure": {"cell": {"a": 11.743, "b": 11.845, "c": 8.249}, "sites": [["Sn", "4d", 0.1478, 0, 0], ["Sn", "4e", 0, 0.1492, 0.2921], ["Sn", "4e", 0, 0.349, 0.7813], ["P", "4c", 0.25, 0.25, 0.3981], ["P", "4c", 0.25, 0.25, 0.8948], ["P", "8f", 0.124, 0.3778, 0.1465], ["P", "8f", 0.1284, 0.1237, 0.6404], ["N", "4d", 0.1421, 0, 0.7278], ["N", "4d", 0.3571, 0, 0.2188], ["N", "4e", 0, 0.1443, 0.5646], ["N", "4e", 0, 0.3536, 0.0592], ["N", "8f", 0.1364, 0.2158, 0.7915], ["N", "8f", 0.1377, 0.2791, 0.2833], ["N", "8f", 0.2168, 0.1399, 0.4991], ["N", "8f", 0.2179, 0.3633, 0.9974]], "relaxed_in": "r²SCAN", "starting_structure": "a calculated one from the Open Quantum Materials Database"}, "ground_state": {"method": "r²SCAN", "program": "our DFT code", "energy_above_hull_meV_per_atom": 0, "magnetic_order": "none"}, "notes_on_the_results": {"notes": ["What a shell has below the lowest energy that is counted, as in the 2s bands of N, O and F, is left out, so its count can be short. That limit may run through a band here, so the marks and centres of P 3p may depend on it."]}, "run_times": {"this_property": ["Our DFT code, r²SCAN single point with density of states (42 atoms, 3×3×3 k-mesh, 7×7×7 k-mesh for the density of states): 2.0 min on 16 vCPUs (AMD EPYC)."]}}